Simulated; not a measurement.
{"formula": "Cd5OS4", "space_group": "I-4m2", "property": "self-trapping of a carrier as a small polaron", "of": {"carrier": "hole"}, "method": {"name": "r²SCAN supercell at one k-point, searched from several distortions in PBEsol, with the carrier's self-interaction avoided by taking its energy from an orbital of the distorted, neutral cell and its forces from a run with a twentieth of it, and corrected for the cell's size", "program": "VASP 6.6.1, with our DFT code for the permittivities, and pydefect 0.10.1 for the correction", "known_error": "In 34 cases in oxides and halides, of which only three were free holes, it agreed with measurement on whether a carrier traps itself."}, "notes": ["Only a few of the crystal's bonds and sites were distorted, so a trap elsewhere isn't ruled out.", "The remaining notes are on the crystal's structure and ground state.", "The gap of an oxide of Zn, Cd, In or tetravalent Sn in r²SCAN is often half the real one."], "structure": {"cell": {"a": 4.093, "c": 27.639}, "sites": [["Cd", "2a", 0, 0, 0], ["Cd", "4e", 0, 0, 0.2165], ["Cd", "4e", 0, 0, 0.3913], ["O", "2c", 0, 0.5, 0.25], ["S", "4f", 0, 0.5, 0.0543], ["S", "4f", 0, 0.5, 0.6627]], "relaxed_in": "r²SCAN", "starting_structure": "a calculated one, made by putting other elements into a structure from the Materials Project or the Crystallography Open Database and relaxing it with the learned potential PET-OMat"}, "values": {"trapping_energy_eV": 0.0}, "ground_state": {"method": "r²SCAN", "program": "our DFT code", "energy_above_hull_meV_per_atom": 48, "magnetic_order": "none"}, "notes_on_the_results": {"notes": ["The supercell has 90 atoms, and its images lie 12.3 Å apart. In that cell, at one mean-value k-point, away from Γ, VASP relaxed five starting distortions with PBEsol, and then with r²SCAN the lowest that stayed localised and the likeliest that didn't. In r²SCAN, at that k-point, the undistorted cell's highest filled orbital is 51% on S, 27% on O and 22% on Cd, counting only what lies within spheres about the atoms.", "No self-trapped hole was found. Held on a single O (one with 4 Cd neighbours), it costs 0.13 eV more than a free hole at the valence-band top, and is on the verge of spreading out. So the trapping energy is given as 0. A large polaron, wider than the cell, isn't ruled out.", "A starting distortion around a single atom was calculated for S, O and Cd. A lower state may have been missed, since the starting structures covered one of the three sites of Cd. The valence-band top is mixed with Cd's 4d levels, which r²SCAN puts too high. That favours a free hole, so a hole that would trap itself may have been missed."]}, "run_times": {"this_property": ["Our DFT code, r²SCAN single point (10 atoms, 49 k-points): 9 s on 4 vCPUs (AMD EPYC).", "Our DFT code, r²SCAN DFPT Γ-point phonons, permittivity and Born charges with their ground state (10 atoms, 128 k-points, further k-points of its own for the field's response): 92 s on 16 vCPUs (AMD EPYC).", "pydefect, finite-size charge corrections, 4 runs: 4 to 5 s each on 4 vCPUs (AMD EPYC), summing to 17 s."]}}